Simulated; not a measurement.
{"formula": "La2OSe2", "space_group": "Ibam", "property": "orbital make-up of the electronic states", "method": {"name": "r²SCAN, with Löwdin's projections of the states", "program": "our DFT code", "known_error": "In our tests on 61 crystals, our DFT code and VASP agreed within 0.05 eV on a centre and 1 point on a share nine times in ten, but another choice of orbitals often changes a share by 10 to 60% of itself, and typically moves a centre by 0.1 eV, or by 0.3 for an early metal's d and 0.7 for a metal's p."}, "notes": ["Our DFT code projects the states on free atoms' orbitals, made orthogonal by Löwdin's method, and our own script averages over energy, so counts and shares are approximate.", "A shell's centre is the mean energy of the middle 80% of its filled states, over all its element's atoms, and its marks are the means around their 10% and 90% points. Its count includes its share of the bonds, so a formally empty shell has one too.", "What a shell has below the lowest energy that is counted, as in the 2s bands of N, O and F, is left out, so its count can be short.", "Energies are from the valence-band top, and states are counted down to −12 eV. A shell may have gaps between its marks, so its centre is a mean and needn't be a level. Weight in a distant band can pull a mark far out, and the centre too.", "The shares of the highest filled and the lowest empty state are means over any states that are degenerate with them. Those within 0.3 eV can differ, since a flatter band nearby can outweigh that state.", "The rest of the states lies in shells that aren't named, such as most elements' outer s, or in no orbital, as between the atoms. Most metals' empty p shells aren't projected on, so their neighbours' counts and shares take in part of that weight.", "The d shell of La is wide enough to take in part of the neighbours' states, so its weight in the filled states can be too high.", "The f shell of La is empty in the free atom, so its count is mixed in from other states, and its weight in the filled states depends much on the projection.", "r²SCAN puts the empty f levels of La too low, so their share of the lowest empty states can be too high.", "These states are calculated without spin–orbit coupling, which would split Se 4p.", "The remaining notes are on the crystal's structure and ground state.", "The gap in r²SCAN is typically 20 to 30% too narrow, by our tests."], "caution": "The crystal's structure or ground state is in some doubt; see the notes after the results.", "values": {"filled_shells": {"La 5d": {"electrons_per_atom": 1.5, "centre_eV": -2.74, "lower_mark_eV": -8.2, "upper_mark_eV": -1.0}, "La 4f": {"electrons_per_atom": 0.2, "centre_eV": -1.76, "lower_mark_eV": -3.7, "upper_mark_eV": -0.6}, "O 2p": {"electrons_per_atom": 4.7, "centre_eV": -3.14, "lower_mark_eV": -3.8, "upper_mark_eV": -1.3}, "Se 4p": {"electrons_per_atom": 4.7, "centre_eV": -1.51, "lower_mark_eV": -2.9, "upper_mark_eV": -0.6}}, "shares_within_0.3_eV_of_the_valence_band_top_percent": {"Se 4p": 80, "O 2p": 8, "La 4f": 4, "La 5d": 4, "the rest": 2}, "shares_within_0.3_eV_of_the_conduction_band_bottom_percent": {"La 5d": 92, "La 4f": 3, "Se 4p": 2, "the rest": 3}, "shares_of_the_highest_filled_state_percent": {"Se 4p": 85, "O 2p": 7, "La 4f": 6, "La 5d": 1, "the rest": 2}, "shares_of_the_lowest_empty_state_percent": {"La 5d": 96, "La 4f": 1, "the rest": 3}}, "structure": {"cell": {"a": 6.611, "b": 12.179, "c": 6.087}, "sites": [["La", "8j", 0.2017, 0.1052, 0], ["O", "4a", 0, 0, 0.25], ["Se", "8j", 0.1684, 0.3542, 0]], "relaxed_in": "r²SCAN", "starting_structure": "a calculated one from the Alexandria database"}, "ground_state": {"method": "r²SCAN", "program": "our DFT code", "energy_above_hull_meV_per_atom": 6, "magnetic_order": "none"}, "notes_on_the_results": {"notes": ["The remaining notes are on the crystal's structure and ground state.", "The crystal lies 6 meV per atom above another structure of this formula, one from the Materials Project in space group P2_1/c."]}, "run_times": {"this_property": ["Our DFT code, r²SCAN single point with density of states (10 atoms, 5×5×5 k-mesh, 10×10×10 k-mesh for the density of states): 23 s on 16 vCPUs (AMD EPYC)."]}}